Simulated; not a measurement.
{"formula": "AgTaP2O6(P2O7)", "space_group": "P2_12_12_1", "property": "phonon spectrum", "method": {"name": "harmonic phonons by finite displacements in r²SCAN", "program": "Our DFT code for the forces and phonopy 4.13 for the interpolation, with our own scripts for the force constants and sums", "known_error": "In our tests of r²SCAN, 11 of 136 crystals with a measured structure had an imaginary mode, and in 7 crystals whose lowest mode was at 20i to 73i cm⁻¹, VASP's lay within 9 cm⁻¹ of it."}, "notes": ["The LO–TO splitting is from Born charges and ε∞ found by perturbation theory in our DFT code with r²SCAN.", "The zone's boundary is listed only where a wave doubles the cell.", "A negative frequency is an imaginary one.", "Wavevectors q are in the reciprocal axes of the conventional cell.", "The values leave out spin–orbit coupling.", "The remaining notes are on the crystal's structure and ground state.", "r²SCAN puts Cu's and Ag's filled d levels too high, so such a compound's gap is typically 0.8 to 1.5 eV too narrow, and can close.", "With spin–orbit coupling a gap in r²SCAN is usually too narrow, so it needn't be nearer the real one than the gap without."], "caution": "Some of these results are doubtful; see the notes after them.", "values": {"has_imaginary_modes": true, "most_imaginary_frequency_cm-1": -23, "most_imaginary_at": "q = (1/3, 1/3, 0)", "highest_frequency_cm-1": 1340, "optical_frequencies_at_gamma_cm-1": [22, 28, 34, 35, 36, 43, 43, 48, 48, 53, 54, 56, 58, 62, 64, 66, 68, 69, 75, 75, 78, 81, 84, 86, 92, 95, 98, 101, 101, 108, 109, 115, 115, 116, 116, 124, 125, 130, 131, 132, 135, 139, 141, 148, 158, 164, 165, 167, 168, 169, 169, 173, 177, 180, 182, 187, 193, 197, 201, 201, 204, 206, 206, 207, 211, 215, 218, 224, 229, 238, 239, 250, 254, 254, 255, 261, 262, 266, 273, 280, 283, 286, 286, 288, 291, 291, 294, 295, 305, 306, 310, 320, 321, 322, 322, 326, 327, 335, 335, 343, 345, 347, 351, 368, 370, 377, 378, 387, 389, 391, 392, 401, 404, 407, 408, 411, 415, 425, 430, 442, 444, 447, 449, 450, 452, 453, 458, 476, 480, 485, 490, 495, 495, 510, 511, 511, 513, 540, 542, 542, 543, 550, 550, 563, 566, 567, 568, 580, 580, 584, 585, 588, 590, 592, 592, 593, 597, 618, 619, 620, 624, 681, 681, 705, 709, 730, 730, 732, 732, 740, 742, 790, 790, 912, 912, 914, 914, 915, 915, 936, 936, 936, 937, 954, 954, 960, 974, 975, 984, 985, 1036, 1065, 1080, 1085, 1089, 1092, 1093, 1093, 1099, 1099, 1099, 1102, 1109, 1110, 1117, 1166, 1175, 1199, 1213, 1249, 1250, 1250, 1257, 1270, 1272, 1273, 1278, 1287, 1288, 1291, 1298, 1302, 1330, 1335, 1337], "frequencies_at_zone_boundary_cm-1": {"q = (0, 1/2, 0)": [-14, -14, 17, 17, 34, 34, 46, 46, 49, 49, 52, 52, 58, 58, 62, 62, 65, 65, 67, 67, 71, 71, 72, 72, 78, 78, 87, 87, 95, 95, 99, 99, 105, 105, 114, 114, 124, 124, 128, 128, 139, 139, 142, 142, 144, 144, 147, 147, 160, 160, 165, 165, 169, 169, 176, 176, 182, 182, 185, 185, 202, 202, 207, 207, 210, 210, 217, 217, 218, 218, 223, 223, 248, 248, 251, 251, 260, 260, 262, 262, 271, 271, 275, 275, 289, 289, 290, 290, 297, 297, 301, 301, 313, 313, 316, 316, 329, 329, 331, 331, 339, 339, 343, 343, 354, 354, 361, 361, 378, 378, 388, 388, 390, 390, 404, 404, 408, 408, 414, 414, 428, 428, 444, 444, 447, 447, 452, 452, 458, 458, 475, 475, 495, 495, 505, 505, 511, 511, 514, 514, 538, 538, 541, 541, 550, 550, 564, 564, 568, 568, 581, 581, 585, 585, 586, 586, 594, 594, 594, 594, 620, 620, 622, 622, 682, 682, 707, 707, 730, 730, 733, 733, 739, 739, 790, 790, 914, 914, 919, 919, 920, 920, 943, 943, 944, 944, 957, 957, 974, 974, 984, 984, 1054, 1054, 1070, 1070, 1084, 1084, 1093, 1093, 1096, 1096, 1102, 1102, 1106, 1106, 1117, 1117, 1180, 1180, 1190, 1190, 1250, 1250, 1255, 1255, 1276, 1276, 1282, 1282, 1284, 1284, 1306, 1306, 1314, 1314, 1340, 1340], "q = (0, 1/2, 1/2)": [-11, -11, 17, 17, 37, 37, 45, 45, 46, 46, 54, 54, 57, 57, 61, 61, 62, 62, 67, 67, 68, 68, 74, 74, 81, 81, 87, 87, 93, 93, 99, 99, 104, 104, 119, 119, 120, 120, 128, 128, 140, 140, 141, 141, 144, 144, 146, 146, 162, 162, 164, 164, 170, 170, 172, 172, 183, 183, 188, 188, 203, 203, 206, 206, 211, 211, 217, 217, 219, 219, 221, 221, 250, 250, 250, 250, 259, 259, 264, 264, 271, 271, 274, 274, 289, 289, 290, 290, 298, 298, 299, 299, 313, 313, 316, 316, 329, 329, 330, 330, 340, 340, 342, 342, 355, 355, 361, 361, 379, 379, 386, 386, 390, 390, 403, 403, 410, 410, 414, 414, 428, 428, 441, 441, 449, 449, 454, 454, 457, 457, 476, 476, 495, 495, 505, 505, 512, 512, 513, 513, 539, 539, 540, 540, 550, 550, 565, 565, 567, 567, 581, 581, 585, 585, 586, 586, 594, 594, 594, 594, 621, 621, 621, 621, 682, 682, 707, 707, 730, 730, 733, 733, 739, 739, 790, 790, 914, 914, 919, 919, 920, 920, 943, 943, 943, 943, 957, 957, 975, 975, 983, 983, 1049, 1049, 1076, 1076, 1083, 1083, 1094, 1094, 1095, 1095, 1103, 1103, 1105, 1105, 1117, 1117, 1181, 1181, 1188, 1188, 1249, 1249, 1258, 1258, 1275, 1275, 1279, 1279, 1289, 1289, 1304, 1304, 1315, 1315, 1340, 1340], "q = (0, 0, 1/2)": [17, 17, 24, 24, 31, 31, 32, 32, 38, 38, 47, 47, 52, 52, 58, 58, 64, 64, 68, 68, 72, 72, 75, 75, 81, 81, 92, 92, 94, 94, 102, 102, 109, 109, 114, 114, 119, 119, 125, 125, 131, 131, 131, 131, 141, 141, 152, 152, 165, 165, 166, 166, 170, 170, 176, 176, 182, 182, 189, 189, 200, 200, 202, 202, 206, 206, 212, 212, 219, 219, 225, 225, 240, 240, 253, 253, 256, 256, 261, 261, 271, 271, 281, 281, 286, 286, 291, 291, 294, 294, 306, 306, 310, 310, 320, 320, 322, 322, 327, 327, 335, 335, 345, 345, 348, 348, 370, 370, 378, 378, 388, 388, 392, 392, 403, 403, 408, 408, 414, 414, 427, 427, 444, 444, 449, 449, 452, 452, 457, 457, 480, 480, 488, 488, 495, 495, 510, 510, 514, 514, 541, 541, 543, 543, 550, 550, 566, 566, 569, 569, 580, 580, 584, 584, 589, 589, 592, 592, 597, 597, 618, 618, 624, 624, 681, 681, 709, 709, 730, 730, 732, 732, 742, 742, 790, 790, 912, 912, 914, 914, 915, 915, 936, 936, 936, 936, 954, 954, 974, 974, 984, 984, 1031, 1031, 1073, 1073, 1090, 1090, 1093, 1093, 1098, 1098, 1100, 1100, 1109, 1109, 1116, 1116, 1170, 1170, 1207, 1207, 1250, 1250, 1258, 1258, 1271, 1271, 1278, 1278, 1290, 1290, 1299, 1299, 1328, 1328, 1336, 1336], "q = (1/2, 1/2, 0)": [24, 24, 38, 38, 40, 40, 48, 48, 54, 54, 56, 56, 61, 61, 62, 62, 68, 68, 70, 70, 77, 77, 80, 80, 86, 86, 93, 93, 100, 100, 100, 100, 111, 111, 112, 112, 120, 120, 120, 120, 139, 139, 140, 140, 150, 150, 153, 153, 157, 157, 160, 160, 169, 169, 171, 171, 184, 184, 190, 190, 197, 197, 198, 198, 211, 211, 216, 216, 225, 225, 225, 225, 249, 249, 251, 251, 259, 259, 260, 260, 266, 266, 270, 270, 286, 286, 289, 289, 301, 301, 303, 303, 318, 318, 320, 320, 324, 324, 328, 328, 336, 336, 336, 336, 354, 354, 355, 355, 369, 369, 370, 370, 389, 389, 390, 390, 418, 418, 421, 421, 439, 439, 442, 442, 455, 455, 456, 456, 478, 478, 479, 479, 493, 493, 494, 494, 503, 503, 504, 504, 536, 536, 536, 536, 562, 562, 562, 562, 572, 572, 572, 572, 583, 583, 584, 584, 596, 596, 597, 597, 622, 622, 622, 622, 692, 692, 693, 693, 733, 733, 733, 733, 765, 765, 765, 765, 928, 928, 929, 929, 934, 934, 934, 934, 940, 940, 941, 941, 968, 968, 970, 970, 1080, 1080, 1081, 1081, 1094, 1094, 1096, 1096, 1104, 1104, 1105, 1105, 1111, 1111, 1112, 1112, 1175, 1175, 1177, 1177, 1255, 1255, 1259, 1259, 1276, 1276, 1277, 1277, 1289, 1289, 1298, 1298, 1312, 1312, 1317, 1317], "q = (1/2, 0, 0)": [27, 27, 41, 41, 44, 44, 50, 50, 54, 54, 59, 59, 66, 66, 66, 66, 70, 70, 74, 74, 77, 77, 79, 79, 87, 87, 98, 98, 101, 101, 104, 104, 109, 109, 114, 114, 119, 119, 123, 123, 134, 134, 141, 141, 142, 142, 150, 150, 163, 163, 167, 167, 168, 168, 170, 170, 180, 180, 186, 186, 188, 188, 194, 194, 203, 203, 204, 204, 222, 222, 224, 224, 241, 241, 253, 253, 256, 256, 268, 268, 272, 272, 275, 275, 285, 285, 293, 293, 299, 299, 302, 302, 308, 308, 317, 317, 322, 322, 324, 324, 337, 337, 339, 339, 348, 348, 353, 353, 368, 368, 371, 371, 397, 397, 400, 400, 413, 413, 422, 422, 441, 441, 445, 445, 449, 449, 450, 450, 477, 477, 480, 480, 492, 492, 496, 496, 503, 503, 507, 507, 544, 544, 551, 551, 560, 560, 563, 563, 570, 570, 573, 573, 583, 583, 585, 585, 587, 587, 598, 598, 618, 618, 627, 627, 691, 691, 692, 692, 732, 732, 733, 733, 765, 765, 766, 766, 916, 916, 918, 918, 934, 934, 937, 937, 945, 945, 950, 950, 962, 962, 968, 968, 1078, 1078, 1086, 1086, 1091, 1091, 1096, 1096, 1098, 1098, 1100, 1100, 1118, 1118, 1125, 1125, 1178, 1178, 1180, 1180, 1251, 1251, 1260, 1260, 1270, 1270, 1280, 1280, 1292, 1292, 1297, 1297, 1303, 1303, 1319, 1319], "q = (1/2, 1/2, 1/2)": [30, 30, 30, 30, 45, 45, 45, 45, 56, 56, 56, 56, 60, 60, 60, 60, 69, 69, 69, 69, 78, 78, 78, 78, 90, 90, 90, 90, 99, 99, 99, 99, 112, 112, 112, 112, 120, 120, 120, 120, 139, 139, 139, 139, 152, 152, 152, 152, 159, 159, 159, 159, 170, 170, 170, 170, 185, 185, 185, 185, 199, 199, 199, 199, 213, 213, 213, 213, 225, 225, 225, 225, 250, 250, 250, 250, 259, 259, 259, 259, 268, 268, 268, 268, 287, 287, 287, 287, 302, 302, 302, 302, 319, 319, 319, 319, 326, 326, 326, 326, 337, 337, 337, 337, 354, 354, 354, 354, 369, 369, 369, 369, 390, 390, 390, 390, 419, 419, 419, 419, 441, 441, 441, 441, 455, 455, 455, 455, 479, 479, 479, 479, 494, 494, 494, 494, 503, 503, 503, 503, 536, 536, 536, 536, 562, 562, 562, 562, 572, 572, 572, 572, 583, 583, 583, 583, 596, 596, 596, 596, 622, 622, 622, 622, 692, 692, 692, 692, 733, 733, 733, 733, 765, 765, 765, 765, 928, 928, 928, 928, 934, 934, 934, 934, 941, 941, 941, 941, 969, 969, 969, 969, 1080, 1080, 1080, 1080, 1095, 1095, 1095, 1095, 1104, 1104, 1104, 1104, 1111, 1111, 1111, 1111, 1176, 1176, 1176, 1176, 1257, 1257, 1257, 1257, 1276, 1276, 1276, 1276, 1293, 1293, 1293, 1293, 1315, 1315, 1315, 1315], "q = (1/2, 0, 1/2)": [32, 32, 38, 38, 44, 44, 50, 50, 51, 51, 60, 60, 66, 66, 67, 67, 71, 71, 74, 74, 79, 79, 79, 79, 87, 87, 95, 95, 102, 102, 106, 106, 109, 109, 116, 116, 118, 118, 123, 123, 134, 134, 141, 141, 143, 143, 150, 150, 162, 162, 165, 165, 169, 169, 172, 172, 182, 182, 185, 185, 188, 188, 193, 193, 201, 201, 205, 205, 223, 223, 223, 223, 242, 242, 250, 250, 260, 260, 266, 266, 272, 272, 275, 275, 285, 285, 292, 292, 300, 300, 301, 301, 310, 310, 316, 316, 321, 321, 324, 324, 336, 336, 340, 340, 348, 348, 352, 352, 369, 369, 370, 370, 398, 398, 399, 399, 413, 413, 422, 422, 441, 441, 444, 444, 449, 449, 450, 450, 478, 478, 480, 480, 493, 493, 495, 495, 504, 504, 505, 505, 544, 544, 550, 550, 561, 561, 562, 562, 571, 571, 574, 574, 583, 583, 585, 585, 587, 587, 598, 598, 618, 618, 627, 627, 691, 691, 692, 692, 732, 732, 733, 733, 765, 765, 766, 766, 916, 916, 918, 918, 934, 934, 937, 937, 945, 945, 950, 950, 965, 965, 966, 966, 1079, 1079, 1085, 1085, 1091, 1091, 1096, 1096, 1098, 1098, 1100, 1100, 1120, 1120, 1122, 1122, 1178, 1178, 1180, 1180, 1252, 1252, 1259, 1259, 1273, 1273, 1277, 1277, 1295, 1295, 1295, 1295, 1303, 1303, 1319, 1319]}, "dispersion_cm-1": {"(ζ, 0, 0)": {"ζ = 0": [0, 0, 0, 22, 28, 34, 35, 36, 43, 44, 48, 48, 54, 54, 56, 58, 62, "…", 1298, 1305, 1330, 1336, 1337], "ζ = 1/4*": [21, 22, 26, 31, 37, 38, 43, 45, 48, 50, 54, 58, 59, 60, 63, "…", 1298, 1303, 1322, 1323, 1331], "ζ = 1/2": [27, 27, 41, 41, 44, 44, 50, 50, 54, 54, 59, 59, 66, 66, 66, 66, 70, 70, 74, 74, 77, 77, 79, 79, 87, 87, 98, 98, 101, 101, "…", 1280, 1280, 1292, 1292, 1297, 1297, 1303, 1303, 1319, 1319]}, "(0, ζ, 0)": {"ζ = 0": [0, 0, 0, 22, 28, 34, 35, 36, 43, 43, 48, 48, 53, 54, 56, 58, 62, "…", 1302, 1329, 1331, 1335, 1337], "ζ = 1/4*": [13, 17, 23, 25, 34, 37, 39, 42, 43, 49, 50, 53, 55, 57, 59, "…", 1307, 1322, 1324, 1337, 1339], "ζ = 1/2": [-14, -14, 17, 17, 34, 34, 46, 46, 49, 49, 52, 52, 58, 58, 62, 62, 65, 65, 67, 67, 71, 71, 72, 72, 78, 78, 87, 87, 95, 95, "…", 1282, 1282, 1284, 1284, 1306, 1306, 1314, 1314, 1340, 1340]}, "(0, 0, ζ)": {"ζ = 0": [0, 0, 0, 22, 28, 34, 35, 36, 43, 43, 48, 48, 53, 54, 56, 58, 62, "…", 1302, 1327, 1330, 1335, 1337], "ζ = 1/4*": [9, 14, 15, 21, 29, 31, 36, 38, 38, 42, 45, 49, 53, 54, 57, "…", 1301, 1328, 1329, 1335, 1336], "ζ = 1/2": [17, 17, 24, 24, 31, 31, 32, 32, 38, 38, 47, 47, 52, 52, 58, 58, 64, 64, 68, 68, 72, 72, 75, 75, 81, 81, 92, 92, 94, 94, "…", 1278, 1278, 1290, 1290, 1299, 1299, 1328, 1328, 1336, 1336]}}, "density_of_states": {"bin_width_cm-1": 100, "percent_of_modes": [13, 14, 12, 11, 9, 11, 3, 4, 0, 7, 4, 4, 5, 2], "percent_imaginary": 0.3}, "mean_frequency_cm-1": null, "zero_point_energy_meV_per_atom": null, "vibrational_entropy_J_per_K_mol_atoms": null, "isochoric_heat_capacity_J_per_K_mol_atoms": null}, "structure": {"cell": {"a": 7.098, "b": 8.304, "c": 17.458}, "sites": [["Ag", "4a", 0.2084, 0.2131, 0.4794], ["Ta", "4a", 0.2293, 0.777, 0.7144], ["P", "4a", 0.0651, 0.808, 0.4249], ["P", "4a", 0.0866, 0.3975, 0.9246], ["P", "4a", 0.0993, 0.4002, 0.6611], ["P", "4a", 0.0995, 0.8465, 0.1711], ["O", "4a", 0.0066, 0.2805, 0.9893], ["O", "4a", 0.0147, 0.8413, 0.6476], ["O", "4a", 0.0733, 0.5694, 0.9426], ["O", "4a", 0.0766, 0.3008, 0.2818], ["O", "4a", 0.0708, 0.8527, 0.0878], ["O", "4a", 0.0825, 0.8274, 0.8043], ["O", "4a", 0.1063, 0.2673, 0.1239], ["O", "4a", 0.1073, 0.4109, 0.5775], ["O", "4a", 0.1301, 0.5595, 0.7053], ["O", "4a", 0.1593, 0.9622, 0.4118], ["O", "4a", 0.1749, 0.0024, 0.2085], ["O", "4a", 0.1995, 0.6556, 0.4149], ["O", "4a", 0.2426, 0.7118, 0.1989]], "relaxed_in": "r²SCAN", "starting_structure": "a measured one from the Crystallography Open Database"}, "ground_state": {"method": "r²SCAN", "program": "our DFT code", "energy_above_hull_meV_per_atom": 0, "magnetic_order": "none"}, "notes_on_the_results": {"notes": ["The force constants are from frozen waves at 8 distinct wavevectors, on a superlattice that is at least 14 Å across. One more wave was calculated, where the interpolation was imaginary.", "There are imaginary modes at 3 of the 9 wavevectors that were calculated. The lowest calculated mode is 23i cm⁻¹ at q = (1/3, 1/3, 0). It has 68% of its kinetic energy on O, 15% on Ta and 13% on P. O moves furthest. So the crystal would probably distort at 0 K, unless zero-point motion prevents it. Heat can make such a structure stable, which harmonic phonons can't show.", "The optical frequencies at Γ are without the shift of the longitudinal modes, which takes none above the highest.", "The sums over the modes don't count as values, since they need every mode to be real. With every imaginary mode, which is 0.3% of all, taken as a real one of the same size, the sums over the zone give a mean frequency of 501 cm⁻¹, a zero-point energy of 93.2 meV per atom, and at 298 K an entropy of 18.9 and a heat capacity of 16.1 J/(K·mol of atoms). The lowest gap in the spectrum runs from 229 to 238 cm⁻¹.", "The dispersion's lines are in the reciprocal axes of the conventional cell, and run from Γ up to the wave that doubles the primitive cell. A point with * is interpolated, which is least sure for the lowest branches, and can make a real mode imaginary. At ζ = 0 the longitudinal modes have their shift for that direction. Here the interpolation may well make the lowest modes too soft. Only the lowest and the highest modes are listed, and … stands for the rest.", "The remaining notes are on the crystal's structure and ground state.", "The ground state's band edges weren't searched for again with spin–orbit coupling, so its gap with that may be too wide."]}, "run_times": {"this_property": ["Our DFT code, r²SCAN single point, 745 runs: from 49 s (76 atoms, 32 k-points) to 13 min (228 atoms, 12 k-points) on 16 vCPUs (Intel Xeon), summing to 48 h.", "Our DFT code, r²SCAN DFPT permittivity and Born charges with their ground state (76 atoms, 18 k-points, further k-points of its own for the field's response): 2.8 min on 16 vCPUs (Intel Xeon 6975P-C).", "phonopy, phonon spectrum and thermal properties from given force constants (76 atoms): 24 s on 4 vCPUs (AMD EPYC).", "phonopy, phonon density of states from given force constants (76 atoms): 7 s on 4 vCPUs (AMD EPYC).", "phonopy, phonon dispersion from given force constants (76 atoms): 6 s on 4 vCPUs (AMD EPYC).", "Together these used 763 vCPU-hours."]}}